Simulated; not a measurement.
{"formula": "KIr(HF2)F4", "space_group": "P1", "property": "effective masses", "method": {"name": "r²SCAN without spin–orbit coupling or phonons, as the bare bands' conductivity masses, averaged over each edge's carriers at 300 K", "program": "The DFT code and BoltzTraP2 26.3.1"}, "notes": ["A carrier's mass is the harmonic mean over directions.", "The distance to the next band is the least at one k-point, among the states within 0.1 eV of the edge.", "A density-of-states mass is that of one band with both spins which would hold as many carriers.", "Spin–orbit coupling on its heavy atoms can change the masses markedly.", "The moments are held in their order, which a real crystal may have lost at 300 K. Another order, even of nearly the same energy, can halve or double a heavy mass.", "Values are capped at 50 mₑ. A heavier mass is only rough, and the interpolation's noise can make it far too light.", "Coordinates of k are in the reciprocal axes of the conventional cell.", "The remaining notes are on the crystal's structure and ground state.", "With spin–orbit coupling a gap in r²SCAN is usually too narrow, so it needn't be nearer the real one than the gap without.", "The magnetic orders were compared without spin–orbit coupling, which is strong on Ir, and can change which is lowest.", "r²SCAN can choose the wrong magnetic order, or give one to a crystal that really has none."], "caution": "Some of these results are doubtful; see the notes after them.", "values": {"electron_mass_mₑ": "over 50", "electron_masses_by_direction_mₑ": {"at 12° from a": 42, "at 11° from [111]": "over 50", "at 16° from [11−1]": "over 50"}, "electron_density_of_states_mass_mₑ": 16, "effective_density_of_conduction_states_at_300_K_per_cm3": 1.6e+21, "conduction_bottom_at": "zone-boundary point k = (−0.5, 0.5, 0.5)", "distance_to_the_next_conduction_band_of_its_spin_eV": 2.1, "distance_to_the_conduction_bottom_of_the_other_spin_eV": 1.72, "hole_mass_mₑ": 13, "hole_masses_by_direction_mₑ": {"along b": 4.3, "at 9° from the normal to the bc plane": "over 50", "at 2° from the normal to the ab plane": "over 50"}, "hole_density_of_states_mass_mₑ": 16, "effective_density_of_valence_states_at_300_K_per_cm3": 1.6e+21, "valence_top_at": "zone-boundary point k = (−0.5, 0.5, 0.5)", "distance_to_the_next_valence_band_of_its_spin_eV": 0.08, "distance_to_the_valence_top_of_the_other_spin_eV": 0.23}, "structure": {"cell": {"a": 5.006, "b": 5.476, "c": 5.393, "alpha": 91.67, "beta": 95.72, "gamma": 118.59}, "sites": [["K", "1a", 0, 0, 0], ["Ir", "1a", 0.8174, 0.3827, 0.5447], ["H", "1a", 0.3195, 0.8748, 0.5397], ["F", "1a", 0.1442, 0.711, 0.3981], ["F", "1a", 0.4952, 0.0538, 0.6903], ["F", "1a", 0.5778, 0.2533, 0.2212], ["F", "1a", 0.6341, 0.6053, 0.627], ["F", "1a", 1.0064, 0.1591, 0.4742], ["F", "1a", 1.062, 0.5101, 0.8673]], "relaxed_in": "r²SCAN", "starting_structure": "a calculated one from the Alexandria database"}, "ground_state": {"method": "r²SCAN", "program": "dft", "energy_above_hull_meV_per_atom": 27, "magnetic_order": "ferromagnetic", "kind_of_order_is_decided_in_this_method": false}, "notes_on_the_results": {"notes": ["Electrons, whose edge lies at the zone-boundary point k = (−0.5, 0.5, 0.5): 41.5 mₑ at 12° from a, 55 at 11° from [111] and 210 at 16° from [11−1], with a harmonic mean of 64. Their density-of-states mass, that of one band with both spins which would hold as many carriers as all their valleys do, is 15.8 mₑ. At the edge's own wavevector, the next band of its spin lies 2.10 eV higher. Among the states within 0.1 eV of the edge, that vertical distance is no smaller. The other spin's edge lies about 1.72 eV higher.", "Holes, whose edge lies at the zone-boundary point k = (−0.5, 0.5, 0.5): 4.31 mₑ along b, 190 at 9° from the normal to the bc plane and 1600 at 2° from the normal to the ab plane, with a harmonic mean of 12.6. Their density-of-states mass, that of one band with both spins which would hold as many carriers as all their valleys do, is 16.1 mₑ. At the edge's own wavevector, the next band of its spin lies 0.30 eV lower. Among the states within 0.1 eV of the edge, that vertical distance falls to about 0.08 eV. The other spin's edge lies about 0.23 eV lower.", "The gap of these bands, 0.89 eV, is well under HSE06's, 2.47, so their edges may be other states than the real ones, or have other shapes.", "The remaining notes are on the crystal's structure and ground state.", "The crystal's relaxation moved far from the starting structure.", "The magnetic order is undecided, since the lowest states are too close to rank with confidence.", "The gap depends on the order: in r²SCAN and on the same k-points, another state, with opposed spins and no net moment, has a gap that is 0.08 eV wider.", "Without a U, the gap in r²SCAN of a compound with moments on an open d shell can be several times too narrow."], "on_the_method": {"known_error": "We have no test on magnets or on bands as narrow as its electrons' and holes', whose masses depend strongly on the functional, and whose real carriers often hop as small polarons."}}, "run_times": {"this_property": ["r²SCAN single point with band energies, 5 runs (9 atoms, 384 k-points, spin-polarised): from 22 s (bands at 1 k-point) to 70 s (bands at 320 k-points) on 16 vCPUs (Intel Xeon), summing to 3.3 min.", "BoltzTraP2, band interpolation and Boltzmann transport (9 atoms, 5 bands, 492 irreducible k-points): 8 s on 4 vCPUs (Intel Xeon).", "Together these used 53 vCPU-minutes."]}}